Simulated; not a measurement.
{"series": "Binding of Cl⁻, to give M(II) with 3 × chloride, at a net charge of −1", "what_changes": "the element M", "about": "These values are gathered from the members' own records, and the series may have further members that aren't given here. A pair of members is compared in the methods that have both. The methods disagree on it if two put it in opposite orders, each by more than any stated margin, and it's otherwise too close to tell if one is within that margin. Signs are counted likewise. A percentage is null where the mean size is within the margin. Agreement between methods doesn't show that they're right.", "quantities": [{"quantity": "log₁₀ K of binding, with 12 outer waters", "methods_and_checks": ["Single points in def2-TZVPD and SMD water, with any CCSD(T) in a local approximation (DLPNO) and near its basis limit, on B3LYP-D4's structures and vibrations of the lowest forms that a learned potential proposed, at 25 °C. Any CCSD(T) has ωB97M-V's outer waters. All methods share their arrangements, which scatter by about 6 kJ/mol a solute, so small differences between members may be chance. Against 553 binding constants that were measured, or follow from measured constants, ωB97M-V's values with 12 outer waters were 2.5 powers of ten off on average (50% of their mean size), with a mean error of +1.8. The other methods' average misses were: PBE0-D3(BJ) 3.3, r²SCAN-D4 2.9, CCSD(T) 2.5 (on 131). Between like-charged cases that differ only in the ion or the ligand, the 2741 changes were off by 67% of their measured mean size, and 92% of the 1754 of a power of ten or more had the right sign. Within one oxidation state, the 2708 changes were off by 67% of their measured mean size, and 92% of the 1736 of a power of ten or more had the right sign. The check of ωB97M-V, whose marks were 2 powers of ten, 50% and 85%, was missed."], "members": [{"member": "Mn", "note": "[MnCl₂(H₂O)₄] + Cl⁻ ⇌ [MnCl₃(H₂O)₂]⁻ + 2 H₂O.", "ωB97M-V": -3.8, "PBE0-D3(BJ)": -2.8, "r²SCAN-D4": -3.3}, {"member": "Fe", "note": "[FeCl₂(H₂O)₄] + Cl⁻ ⇌ [FeCl₃(H₂O)₃]⁻ + H₂O.", "ωB97M-V": -1.9, "PBE0-D3(BJ)": -2.1, "r²SCAN-D4": -2.1}, {"member": "Co", "note": "[CoCl₂(H₂O)₄] + Cl⁻ ⇌ [CoCl₃(H₂O)₃]⁻ + H₂O.", "ωB97M-V": -3.2, "PBE0-D3(BJ)": -3.6, "r²SCAN-D4": -3.2}, {"member": "Ni", "note": "[NiCl₂(H₂O)₄] + Cl⁻ ⇌ [NiCl₃(H₂O)₃]⁻ + H₂O.", "ωB97M-V": -2.9, "PBE0-D3(BJ)": -3.6, "r²SCAN-D4": -3.4}, {"member": "Zn", "note": "[ZnCl₂(H₂O)₂] + Cl⁻ ⇌ [ZnCl₃(H₂O)]⁻ + H₂O.", "ωB97M-V": -1.7, "PBE0-D3(BJ)": -2.0, "r²SCAN-D4": -2.5, "CCSD(T)": -1.1}, {"member": "Pd", "note": "[PdCl₂(H₂O)₂] + Cl⁻ ⇌ [PdCl₃(H₂O)]⁻ + H₂O.", "ωB97M-V": 2.6, "PBE0-D3(BJ)": 1.8, "r²SCAN-D4": 2.1, "CCSD(T)": 3.4}, {"member": "Cd", "note": "[CdCl₂(H₂O)₄] + Cl⁻ ⇌ [CdCl₃(H₂O)₃]⁻ + H₂O.", "ωB97M-V": 1.3, "PBE0-D3(BJ)": 1.4, "r²SCAN-D4": 1.3, "CCSD(T)": 1.6}, {"member": "Sn", "note": "[SnCl₂(H₂O)] + Cl⁻ ⇌ [SnCl₃]⁻ + H₂O.", "ωB97M-V": -0.5, "PBE0-D3(BJ)": -1.4, "r²SCAN-D4": -1.7, "CCSD(T)": 0.7}, {"member": "Pt", "note": "[PtCl₂(H₂O)₂] + Cl⁻ ⇌ [PtCl₃(H₂O)]⁻ + H₂O.", "ωB97M-V": 3.8, "PBE0-D3(BJ)": 4.0, "r²SCAN-D4": 3.6, "CCSD(T)": 4.9}, {"member": "Pb", "note": "[PbCl₂(H₂O)] + Cl⁻ ⇌ [PbCl₃(H₂O)]⁻.", "ωB97M-V": -0.6, "PBE0-D3(BJ)": -1.2, "r²SCAN-D4": -1.8}], "agreement": {"margin": 0.5, "all methods": {"on_each_member's_sign": {"agree": 9, "disagree": 1}, "on_each_pair's_order": {"agree": 37, "disagree": 2, "too_close_to_tell": 6}}, "PBE0-D3(BJ) against ωB97M-V": {"on_each_member's_sign": {"agree": 9, "disagree": 0, "too_close_to_tell": 1}, "on_each_pair's_order": {"agree": 39, "disagree": 2, "too_close_to_tell": 4}, "mean_difference": -0.26, "mean_absolute_difference_as_percent_of_the_mean_size": 23.3, "mean_absolute_difference_in_changes_between_members_as_percent_of_their_mean_size": 21.7}, "r²SCAN-D4 against ωB97M-V": {"on_each_member's_sign": {"agree": 9, "disagree": 0, "too_close_to_tell": 1}, "on_each_pair's_order": {"agree": 38, "disagree": 0, "too_close_to_tell": 7}, "mean_difference": -0.41, "mean_absolute_difference_as_percent_of_the_mean_size": 22.9, "mean_absolute_difference_in_changes_between_members_as_percent_of_their_mean_size": 21.4}, "CCSD(T) against ωB97M-V": {"on_each_member's_sign": {"agree": 4, "disagree": 0, "too_close_to_tell": 1}, "on_each_pair's_order": {"agree": 10, "disagree": 0}, "mean_difference": 0.8, "mean_absolute_difference_as_percent_of_the_mean_size": 40.4, "mean_absolute_difference_in_changes_between_members_as_percent_of_their_mean_size": 16.3}}}, {"quantity": "log₁₀ K of binding, with no outer waters", "methods_and_checks": ["Single points in def2-TZVPD and SMD water, with any CCSD(T) in a local approximation (DLPNO) and near its basis limit, on B3LYP-D4's structures and vibrations of the lowest forms that a learned potential proposed, at 25 °C. Each species' form was chosen by ωB97M-V, allowing for outer waters, and so needn't be its lowest without them, or in another method. Against 553 binding constants that were measured, or follow from measured constants, ωB97M-V's values with no outer waters were 9.3 powers of ten off on average (185% of their mean size), with a mean error of +9.3. The other methods' average misses were: PBE0-D3(BJ) 10.0, r²SCAN-D4 10.1, LC-ωPBE-D3(BJ) 10.4, CCSD(T) 9.1 (on 188). Between like-charged cases that differ only in the ion or the ligand, the 2741 changes were off by 121% of their measured mean size, and 93% of the 1754 of a power of ten or more had the right sign. Within one oxidation state, the 2708 changes were off by 120% of their measured mean size, and 93% of the 1736 of a power of ten or more had the right sign. The check of ωB97M-V, whose marks were 2 powers of ten, 50% and 85%, was missed."], "members": [{"member": "Mn", "note": "[MnCl₂(H₂O)₄] + Cl⁻ ⇌ [MnCl₃(H₂O)₂]⁻ + 2 H₂O.", "ωB97M-V": 6.4, "PBE0-D3(BJ)": 7.7, "r²SCAN-D4": 7.2, "LC-ωPBE-D3(BJ)": 7.9}, {"member": "Fe", "note": "[FeCl₂(H₂O)₄] + Cl⁻ ⇌ [FeCl₃(H₂O)₂]⁻ + 2 H₂O.", "ωB97M-V": 7.0, "PBE0-D3(BJ)": 8.4, "r²SCAN-D4": 8.0, "LC-ωPBE-D3(BJ)": 8.7}, {"member": "Co", "note": "[CoCl₂(H₂O)₄] + Cl⁻ ⇌ [CoCl₃(H₂O)₃]⁻ + H₂O.", "ωB97M-V": 4.1, "PBE0-D3(BJ)": 4.8, "r²SCAN-D4": 4.8, "LC-ωPBE-D3(BJ)": 4.6}, {"member": "Ni", "note": "[NiCl₂(H₂O)₄] + Cl⁻ ⇌ [NiCl₃(H₂O)₃]⁻ + H₂O.", "ωB97M-V": 3.2, "PBE0-D3(BJ)": 3.7, "r²SCAN-D4": 3.6, "LC-ωPBE-D3(BJ)": 3.5}, {"member": "Zn", "note": "[ZnCl₂(H₂O)₂] + Cl⁻ ⇌ [ZnCl₃(H₂O)]⁻ + H₂O.", "ωB97M-V": 8.4, "PBE0-D3(BJ)": 8.9, "r²SCAN-D4": 8.8, "LC-ωPBE-D3(BJ)": 8.9, "CCSD(T)": 9.0}, {"member": "Pd", "note": "[PdCl₂(H₂O)₂] + Cl⁻ ⇌ [PdCl₃(H₂O)]⁻ + H₂O.", "ωB97M-V": 9.7, "PBE0-D3(BJ)": 10.5, "r²SCAN-D4": 10.7, "LC-ωPBE-D3(BJ)": 10.0, "CCSD(T)": 10.5}, {"member": "Cd", "note": "[CdCl₂(H₂O)₄] + Cl⁻ ⇌ [CdCl₃(H₂O)₃]⁻ + H₂O.", "ωB97M-V": 6.1, "PBE0-D3(BJ)": 6.5, "r²SCAN-D4": 6.5, "LC-ωPBE-D3(BJ)": 6.2, "CCSD(T)": 6.5}, {"member": "Sn", "note": "[SnCl₂(H₂O)] + Cl⁻ ⇌ [SnCl₃]⁻ + H₂O.", "ωB97M-V": 8.7, "PBE0-D3(BJ)": 9.7, "r²SCAN-D4": 9.6, "LC-ωPBE-D3(BJ)": 9.2, "CCSD(T)": 10.0}, {"member": "Pt", "note": "[PtCl₂(H₂O)₂] + Cl⁻ ⇌ [PtCl₃(H₂O)]⁻ + H₂O.", "ωB97M-V": 11.0, "PBE0-D3(BJ)": 11.9, "r²SCAN-D4": 11.8, "LC-ωPBE-D3(BJ)": 11.4, "CCSD(T)": 12.2}, {"member": "Pb", "note": "[PbCl₂(H₂O)] + Cl⁻ ⇌ [PbCl₃]⁻ + H₂O.", "ωB97M-V": 6.6, "PBE0-D3(BJ)": 7.5, "r²SCAN-D4": 7.5, "LC-ωPBE-D3(BJ)": 6.9, "CCSD(T)": 7.5}], "agreement": {"margin": 0.5, "all methods": {"on_each_member's_sign": {"agree": 10, "disagree": 0}, "on_each_pair's_order": {"agree": 37, "disagree": 0, "too_close_to_tell": 8}}, "PBE0-D3(BJ) against ωB97M-V": {"on_each_member's_sign": {"agree": 10, "disagree": 0}, "on_each_pair's_order": {"agree": 39, "disagree": 0, "too_close_to_tell": 6}, "mean_difference": 0.84, "mean_absolute_difference_as_percent_of_the_mean_size": 11.8, "mean_absolute_difference_in_changes_between_members_as_percent_of_their_mean_size": 13.8}, "r²SCAN-D4 against ωB97M-V": {"on_each_member's_sign": {"agree": 10, "disagree": 0}, "on_each_pair's_order": {"agree": 40, "disagree": 0, "too_close_to_tell": 5}, "mean_difference": 0.73, "mean_absolute_difference_as_percent_of_the_mean_size": 10.3, "mean_absolute_difference_in_changes_between_members_as_percent_of_their_mean_size": 9.9}, "LC-ωPBE-D3(BJ) against ωB97M-V": {"on_each_member's_sign": {"agree": 10, "disagree": 0}, "on_each_pair's_order": {"agree": 38, "disagree": 0, "too_close_to_tell": 7}, "mean_difference": 0.61, "mean_absolute_difference_as_percent_of_the_mean_size": 8.6, "mean_absolute_difference_in_changes_between_members_as_percent_of_their_mean_size": 19.0}, "CCSD(T) against ωB97M-V": {"on_each_member's_sign": {"agree": 6, "disagree": 0}, "on_each_pair's_order": {"agree": 12, "disagree": 0, "too_close_to_tell": 3}, "mean_difference": 0.867, "mean_absolute_difference_as_percent_of_the_mean_size": 10.3, "mean_absolute_difference_in_changes_between_members_as_percent_of_their_mean_size": 18.8}}}, {"quantity": "the product's shortest bond from the centre to that ligand, in Å", "methods_and_checks": ["B3LYP-D4 in C-PCM water, with no outer waters. Each species' form was chosen by ωB97M-V, allowing for outer waters, and so needn't be its lowest without them, or in another method."], "members": [{"member": "Mn", "note": "In [MnCl₃(H₂O)₂]⁻.", "B3LYP-D4": 2.396}, {"member": "Fe", "note": "In [FeCl₃(H₂O)₂]⁻.", "B3LYP-D4": 2.318}, {"member": "Co", "note": "In [CoCl₃(H₂O)₃]⁻.", "B3LYP-D4": 2.418}, {"member": "Ni", "note": "In [NiCl₃(H₂O)₃]⁻.", "B3LYP-D4": 2.409}, {"member": "Zn", "note": "In [ZnCl₃(H₂O)]⁻.", "B3LYP-D4": 2.28}, {"member": "Pd", "note": "In [PdCl₃(H₂O)]⁻.", "B3LYP-D4": 2.299}, {"member": "Cd", "note": "In [CdCl₃(H₂O)₃]⁻.", "B3LYP-D4": 2.555}, {"member": "Sn", "note": "In [SnCl₃]⁻.", "B3LYP-D4": 2.557}, {"member": "Pt", "note": "In [PtCl₃(H₂O)]⁻.", "B3LYP-D4": 2.302}, {"member": "Pb", "note": "In [PbCl₃]⁻.", "B3LYP-D4": 2.698}]}]}